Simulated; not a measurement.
{"property": "how strain changes a hop's barrier", "host": "quartz-type GeO2", "formula": "GeO2", "defect": "an interstitial Ti", "symbol": "Ti_i", "method": "Plane-wave PAW DFT, in a supercell of 126 sites with one k-point away from Γ, Gaussian smearing of 0.01 eV and no symmetry, at 0 K and without vibrations, dispersion or spin–orbit coupling. The starts are the lowest form and the highest saddle of the lowest path for long-range travel that a search with elastic bands had found in r²SCAN, without strain and with an older build. r²SCAN relaxed the atoms to 0.005 eV/Å without strain, and to 0.01 at each strain of the series. The saddle, to twice those forces, came from a minimum-mode search that tested its curvature and order once but not its ends, and was mostly followed by relaxations across that mode and our own Newton steps along it. HSE06 and PBEsol each moved the atoms again, without strain. Each method has its own lattice and elastic constants, and its cutoff's middle is 570 eV in r²SCAN, 510 eV in HSE06 and 510 eV in PBEsol. Each relaxed cell was searched for lower electronic states. A strained one starts from the unstrained structure and magnetic order, so another form may come lower under strain. Dipoles come from the stress less the perfect supercell's, averaged over the defect's own symmetry. Charged formation energies have Kumagai and Oba's correction, with r²SCAN's static permittivity and its slope in the strain. Their dipoles take the band edge's own slope, in place of the program's estimated offset. A barrier is a plain difference of energies.", "known_error": "This kind missed its check against measurements. The main methods missed five measured migration volumes, all small, by 93% of their mean size on average. Only one was in a host with a gap, germanium, where r²SCAN has the right sign but over twice the size. No saddle's anisotropy was checked. A migration volume can depend on the supercell's size, mostly in oxides and Ge. In r²SCAN a larger supercell changed 13 of 77 migration volumes by over 10% and 0.5 Å³, with a median of 19% among those. Ten of them were among the 32 in oxides, and two among the five in Ge.", "definitions": "Strain and stress are positive in tension. The conventional cell's a lies along x and its b in the plane of x and y, and tensors are listed as xx, yy, zz, yz, xz and xy. The elastic dipole is minus the formation energy's slope in the strain, with the atoms' chemical potentials fixed. The relaxation volume is that energy's slope in the pressure, where 1 Å³ is 6.24 meV/GPa. It's the crystal's change of volume at a fixed number of sites. An atom's listed neighbours are only its nearest, and may leave out bonds that are over about a tenth longer. A charged defect's values depend on where its electrons go, and have the Fermi level tied to the valence band's top unless they name the conduction band. Where a strain splits either edge, dipoles and slopes take its mean. The barrier is the saddle's energy over the lowest form's, which needn't lie beside it, and leaves out the defect's formation. The migration dipole is the saddle's less the mean over the lowest form's orientations, and a positive migration volume means that pressure raises the barrier. Under biaxial strain the crystal is a film on the named plane with a free face, and under uniaxial stress a bar along the named direction with free sides, both by linear elasticity. Slopes are for the printed orientation under each equivalent plane or direction. The series takes at each sign the one that lowers the energy most, as if the defect could turn, and does so for the form and the saddle separately, so it gives the easiest copy of this hop, which needn't be enough for long-range travel. The barrier's slopes hold only while a strain splits the lowest form's orientations by less than kT.", "notes": ["Another saddle on the path lay within 0.15 eV of this one, and could become the highest under strain.", "Another form lay within 0.15 eV of the lowest, and could fall below it under strain.", "This charge needn't be the stable one at a given Fermi level.", "Without strain, one such path runs only along one line, or any equivalent one, and the search found none as low that spreads further."], "host_crystal": {"space_group": "P3_121", "a_b_c_Å": {"r²SCAN": [4.987, 4.987, 5.675], "HSE06": [5.066, 5.066, 5.698], "PBEsol": [4.989, 4.989, 5.691]}, "volume_per_atom_Å3": {"r²SCAN": 13.58, "HSE06": 14.07, "PBEsol": 13.63}, "bulk_modulus_GPa": {"r²SCAN": 40, "HSE06": 37, "PBEsol": 36}, "elastic_constants_in_r²SCAN_GPa": {"C11": 62, "C12": 24, "C13": 25, "C33": 111, "C44": 34, "C66": 19}, "band_gap_eV": {"r²SCAN": 4.22, "HSE06": 5.51, "PBEsol": 3.38}, "gap_under_pressure_meV_per_GPa": {"r²SCAN": 41.7, "HSE06": 56.0, "PBEsol": 31.1}}, "lowest_form": {"charge": 4, "net_spin_μB": 0, "structure_in_r²SCAN": {"point_group_within_0.1_Å": "1", "in_words": "One Ti lies between the sites, with 2 O at 1.74 to 1.78 Å and 4 O at 2.09 to 2.37 Å. One Ge lies between the sites, with 4 O at 1.69 to 1.85 Å. One Ge lies between the sites, with 4 O at 1.71 to 1.89 Å. A site of Ge, which in the perfect crystal has 4 neighbours at a mean 1.75 Å, is empty, with 1 O at 1.43 Å and 3 O at 1.80 to 1.98 Å from its middle. A site of Ge, which in the perfect crystal has 4 neighbours at a mean 1.75 Å, is empty, with 4 O at 1.72 to 1.90 Å from its middle. The host's other largest moves are O by 0.46 Å, O by 0.45 Å, O by 0.44 Å and O by 0.38 Å.", "nearest_atoms_Å": ["Ge -0.69 0.49 2.17", "Ge 1.97 -0.63 -1.62", "Ti -0.81 0.41 -1.00", "O 0.41 -1.47 -1.37", "O 2.87 -0.77 -0.20", "O -1.90 1.69 2.08", "O -1.42 -0.99 2.65", "O 0.04 0.60 0.56", "O -2.28 -0.34 -0.44", "O 1.07 0.84 -2.07", "O 3.19 -0.97 -2.96", "O 0.76 0.68 3.36", "O -1.75 2.22 -1.43", "O -1.41 -0.69 -3.00"]}, "Bader_charges_and_volumes_in_r²SCAN": "Ti +2.33 e and 7.9 Å³; Ge +2.52 e and 8.1 Å³; Ge +2.51 e and 8.0 Å³; the perfect host's Ge +2.56 e and 7.6 Å³; the perfect host's O -1.28 e and 16.6 Å³", "elastic_dipole_eV": {"r²SCAN": [-6.3, -7.9, 1.0, 0.2, 0.0, 1.5], "HSE06": [-9.1, -9.7, -2.0, 0.0, 0.8, 1.8], "PBEsol": [-5.3, -6.9, 1.5, 0.1, 0.2, 1.6]}, "relaxation_volume_Å3": {"r²SCAN": -23.1, "HSE06": -34.3, "PBEsol": -21.4}, "relaxation_volume_with_the_Fermi_level_at_the_conduction_band_Å3": {"r²SCAN": 3.6, "HSE06": 1.6, "PBEsol": -1.5}}, "saddle": {"charge": 4, "net_spin_μB": 0, "structure_in_r²SCAN": {"point_group_within_0.1_Å": "1", "in_words": "One Ti lies between the sites, with 1 O at 1.69 Å, 2 O at 1.94 to 1.99 Å, 1 O at 2.22 Å and 1 O at 2.40 Å. One Ge lies between the sites, with 2 O at 1.69 to 1.70 Å and 2 O at 1.85 to 1.86 Å. A site of Ge, which in the perfect crystal has 4 neighbours at a mean 1.75 Å, is empty, with 4 O at 1.75 to 1.87 Å from its middle. The host's other largest moves are O by 0.59 Å, O by 0.55 Å, O by 0.41 Å and O by 0.40 Å.", "nearest_atoms_Å": ["Ge 0.57 -1.16 0.79", "Ti -1.12 1.29 -0.55", "O 0.29 1.24 -1.48", "O 2.14 -0.54 0.62", "O 0.09 -1.86 -0.68", "O -0.52 0.31 1.08", "O 0.07 -2.42 2.07", "O -2.49 2.59 -1.01", "O -2.79 0.03 0.19", "O -0.53 3.45 0.31", "O -1.73 -0.45 -2.32"]}, "Bader_charges_and_volumes_in_r²SCAN": "Ti +2.33 e and 8.3 Å³; Ge +2.53 e and 8.0 Å³", "elastic_dipole_eV": {"r²SCAN": [-3.2, -10.1, 1.9, -2.6, 1.1, 0.3], "HSE06": [-4.2, -12.1, -0.9, -1.8, 1.3, 0.3], "PBEsol": [-2.6, -9.1, 2.0, -2.6, 1.1, 0.3]}, "relaxation_volume_Å3": {"r²SCAN": -21.0, "HSE06": -29.1, "PBEsol": -20.2}, "relaxation_volume_with_the_Fermi_level_at_the_conduction_band_Å3": {"r²SCAN": 5.7, "HSE06": 6.8, "PBEsol": -0.3}}, "hop": {"largest_moves_between_its_ends": "Ti by (0.3, 1.1, 1.1) Å", "barrier_eV": {"r²SCAN": 1.13, "HSE06": 1.11, "PBEsol": 1.13}, "migration_dipole_eV": {"r²SCAN": [3.7, -3.2, 0.7, -2.6, 1.1, 0.3], "HSE06": [5.0, -3.0, 0.8, -1.8, 1.3, 0.3], "PBEsol": [3.2, -3.3, 0.4, -2.6, 1.1, 0.3]}, "migration_volume_Å3": {"r²SCAN": 1.2, "HSE06": 4.2, "PBEsol": 0.2}, "slopes_of_the_barrier": {"meV_per_%_of_biaxial_strain": {"(0 0 1)": {"r²SCAN": -1, "HSE06": -16, "PBEsol": 2}}, "meV_per_%_of_strain_under_uniaxial_stress": {"[1 0 0]": {"r²SCAN": -46, "HSE06": -54, "PBEsol": -43}, "[1 1 0]": {"r²SCAN": 19, "HSE06": 13, "PBEsol": 19}, "[0 1 0]": {"r²SCAN": 25, "HSE06": 23, "PBEsol": 26}}}, "classical_rates_with_an_assumed_prefactor_of_1e13_per_s": {"at_400_°C": {"log10_of_hops_per_s": {"r²SCAN": 4.5, "HSE06": 4.7, "PBEsol": 4.5}, "factor_at_1_GPa_of_pressure": {"r²SCAN": 0.88, "HSE06": 0.64, "PBEsol": 0.98}, "range_of_the_methods_in_decades": 0.2}}}, "agreement_of_the_methods": "Each of the defect's volumes and slopes has 3 methods. Of the 9 that aren't close to zero, they differ on the sign of 3 (the volume of the lowest form at the conduction band, the volume of the saddle at the conduction band and the biaxial slope for the barrier on (0 0 1)), and their range is a median 38% of the largest size.", "series_in_r²SCAN": {"hydrostatic_pressure": {"volume_change_%": [-1.5, 0.0, 1.5], "pressure_GPa": [0.62, 0.0, -0.58], "lowest_form": {"mean_distance_from_Ti_to_its_2_nearest_O_Å": [1.762, 1.761, 1.76]}, "saddle": {"mean_distance_from_Ti_to_its_1_nearest_O_Å": [1.692, 1.69, 1.689]}, "barrier_eV": [1.138, 1.135, 1.129]}, "biaxial_strain_on_(0 0 1)": {"strain_%": [-2.0, -1.0, 0.0, 1.0, 2.0], "stress_GPa": [-1.6, -0.77, 0.0, 0.72, 1.4], "volume_change_per_unit_strain": 1.54, "lowest_form": {"mean_distance_from_Ti_to_its_2_nearest_O_Å": [1.761, 1.761, 1.761, 1.761, 1.76]}, "saddle": {"mean_distance_from_Ti_to_its_1_nearest_O_Å": [1.693, 1.692, 1.69, 1.689, 1.687]}, "barrier_eV": [1.119, 1.131, 1.135, 1.129, 1.113]}, "uniaxial_stress_along_[1 0 0]_unless_another_is_named": {"strain_%": [-1.0, 0.0, 1.0], "stress_GPa": [-0.51, 0.0, 0.51], "volume_change_per_unit_strain": 0.52, "lowest_form": {"direction": ["[0 1 0]", null, "[1 1 0]"], "mean_distance_from_Ti_to_its_2_nearest_O_Å": [1.762, 1.761, 1.76]}, "saddle": {"direction": ["[0 1 0]", null, "[1 0 0]"], "mean_distance_from_Ti_to_its_1_nearest_O_Å": [1.691, 1.69, 1.69]}, "barrier_eV": [1.132, 1.135, 1.099]}}, "run_times": ["r²SCAN relaxation and search for lower states of the perfect supercell, in the DFT code (126 atoms): 163 s on 8 vCPUs (AMD EPYC).", "r²SCAN relaxation and search for lower states, in the DFT code (127 atoms): 400 s on 8 vCPUs (Intel Xeon).", "r²SCAN relaxations and searches for lower states under strain of the perfect supercell, in the DFT code, 5 runs (126 atoms): 282 to 510 s each on 8 vCPUs (AMD EPYC).", "r²SCAN relaxations and searches for lower states under strain, in the DFT code (127 atoms): 2,663 s on 8 vCPUs (Intel Xeon).", "r²SCAN saddle search and search for lower states, in the DFT code (127 atoms): 731 s on 8 vCPUs (AMD EPYC 9755).", "r²SCAN saddle searches and searches for lower states under strain, in the DFT code (127 atoms): 1,835 s on 8 vCPUs (Intel Xeon).", "HSE06 relaxation and search for lower states of the perfect supercell, in the DFT code (126 atoms): 28 s on one H200.", "HSE06 relaxation and search for lower states, in the DFT code (127 atoms): 27 s on one H100.", "HSE06 saddle search and search for lower states, in the DFT code (127 atoms): 40 s on one H100.", "PBEsol relaxation and search for lower states of the perfect supercell, in the DFT code (126 atoms): 83 s on 8 vCPUs (AMD EPYC).", "PBEsol relaxation and search for lower states, in the DFT code (127 atoms): 135 s on 8 vCPUs (AMD EPYC 9755).", "PBEsol saddle search and search for lower states, in the DFT code (127 atoms): 104 s on 8 vCPUs (AMD EPYC 9755)."]}